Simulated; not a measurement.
{"material": "P4₂/mnm TiO₂(100) on P-6m2 WN(10-10)", "what": "A dielectric film's permittivity, and the inverse capacitance of its ideal interface, calculated in r²SCAN+rVV10", "check_against_measurements": "The interface capacitance from this method failed its check against measurements, so it is only an ideal, abrupt interface's and shouldn't be taken for a real device's. On six measured capacitors it did worse than guessing, being about 60 m²/F too low for two of amorphous Al₂O₃, for which sapphire stood in, and from 7 too low to 9 too high for the others. The permittivities were far better than guessing, but also missed the bars that were set beforehand: the static one through a few crystals with soft modes, and the electronic one narrowly.", "cell": {"method": "Both lattices are from r²SCAN+rVV10 in VASP, and the electrode is strained to fit the film. This is the pair's smallest fit, whose faces needn't be those that would grow. The learned potential PET-MAD, with D3's dispersion, relaxed 32 placings and chose the endings and how the two lie. r²SCAN+rVV10 in our DFT code then relaxed the stack to 0.01 eV/Å, within any symmetry that it nearly had, and with the electrode's last 3 Å held where that potential left it. The DFT runs have no spin. It wasn't searched for unstable modes, and nothing tests whether the two would react.", "film": {"bulk_lattice_lengths_A": [4.587, 4.587, 2.957], "atoms": 90, "thickness_between_outer_atoms_A": 22.4, "plane_at_the_interface_before_relaxing": "3 O"}, "electrode": {"bulk_lattice_lengths_A": [2.845, 2.845, 2.888], "atoms": 40, "thickness_between_outer_atoms_A": 8.2, "plane_at_the_interface_before_relaxing": "5 N", "strain_in_the_plane": "+2.4% and −3.2%"}, "shortest_distance_across": "2.03 Å, from the electrode's W to the film's O"}, "with_frozen_ions": {"method": "r²SCAN+rVV10, with electrons and then holes drawn in by a charged sheet over the film. The ions are frozen.", "program": "our DFT code", "no_value": "The gate changed the filling of the film's own levels by more than our limit, which is 2% of the added carriers, with both electrons and holes. That says nothing of a real stack's leakage, since this functional's gaps are too narrow and the levels may belong to the film's cut faces."}, "bulk_crystal": {"method": "The dielectric response of the film's bulk crystal in r²SCAN+rVV10, along the film's normal, at 0 K and in a fixed cell", "program": "our DFT code", "known_error": "Against measurements, the electronic value was 5% too high on average (41 crystals). The static one was a median of 5% off (43), but up to 60% too high where a mode is soft, and over three times too high in rutile.", "warnings": ["Some of these results are doubtful; see the notes after them."], "pressure_at_this_lattice_GPa": -1.0, "static_permittivity": 311.0, "electronic_permittivity": 6.61, "notes_on_the_results": {"warnings": ["The static dielectric tensor may be off by 0.2% because a polar mode is soft. Rerun with .accuracy('high') and without any SCF tolerance, then compare the two tensors."]}}, "structure": {"about": "As relaxed above. The first 90 atoms are the film's.", "cell_in_the_plane_A": [[2.957, 0.0], [0.0, 13.762]], "symbols": "O Ti O O Ti O O Ti O O Ti O O Ti O O Ti O O Ti O O Ti O O Ti O O Ti O O Ti O O Ti O O Ti O O Ti O O Ti O O Ti O O Ti O O Ti O O Ti O O Ti O O Ti O O Ti O O Ti O O Ti O O Ti O O Ti O O Ti O O Ti O O Ti O O Ti O W N W N W N W N W N W N W N W N W N W N W N W N W N W N W N W N W N W N W N W N", "positions_A": "2.95 1.66 37.89; 1.47 2.16 36.92; 0.00 3.35 36.14; 1.47 0.96 35.54; 2.95 13.67 34.69; 1.47 3.69 33.79; 0.00 1.40 33.26; 1.47 2.24 32.37; 0.00 3.19 31.48; 1.47 0.90 30.97; 0.00 -0.04 30.11; 1.47 3.66 29.17; 0.00 1.37 28.67; 1.47 2.19 27.74; 0.00 3.16 26.88; 1.47 0.86 26.37; 0.00 -0.10 25.45; 1.47 3.67 24.59; 0.00 1.39 24.09; 1.47 2.27 23.22; 0.00 3.20 22.31; 1.47 0.82 21.85; 0.00 -0.06 20.96; 1.47 3.75 20.11; 0.00 1.45 19.69; 1.47 2.35 18.83; 0.00 3.21 17.86; 1.47 0.97 17.50; 2.95 0.11 16.62; 1.47 3.04 15.62; 2.95 6.24 37.89; 1.47 6.75 36.93; 0.00 7.94 36.13; 1.47 5.55 35.54; 2.95 4.51 34.69; 1.47 8.27 33.79; 0.00 5.98 33.25; 1.47 6.79 32.34; 0.00 7.78 31.47; 1.47 5.47 30.96; 0.00 4.50 30.06; 1.47 8.26 29.18; 0.00 5.97 28.67; 1.47 6.84 27.79; 0.00 7.77 26.89; 1.47 5.47 26.39; 0.00 4.53 25.53; 1.47 8.26 24.62; 0.00 5.97 24.10; 1.47 6.89 23.28; 0.00 7.79 22.32; 1.47 5.57 21.80; 0.00 4.63 21.00; 1.47 8.17 19.96; 0.00 5.88 19.34; 1.47 6.66 18.39; 2.95 7.74 17.65; 1.47 5.38 16.91; 0.00 4.18 16.21; 1.47 8.18 15.51; 2.95 10.82 37.88; 1.47 11.32 36.92; 0.00 12.52 36.13; 1.47 10.13 35.53; 2.95 9.07 34.67; 1.47 12.86 33.79; 0.00 10.58 33.25; 1.47 11.40 32.36; 0.00 12.38 31.48; 1.47 10.07 30.97; 0.00 9.12 30.09; 1.47 12.85 29.19; 0.00 10.56 28.68; 1.47 11.45 27.81; 0.00 12.35 26.88; 1.47 10.07 26.39; 0.00 9.16 25.54; 1.47 12.82 24.56; 0.00 10.50 24.06; 1.47 11.32 23.12; 0.00 12.29 22.28; 1.47 10.03 21.71; 0.00 8.98 20.85; 1.47 12.82 19.97; 2.95 10.50 19.39; 1.47 11.41 18.63; 2.95 12.39 17.66; 1.47 10.19 17.03; 0.00 9.12 16.31; 1.47 13.52 15.46; 1.47 9.62 6.00; 2.95 10.99 6.72; 1.47 8.24 8.37; 2.95 9.62 9.24; 1.47 9.61 10.91; 2.95 10.99 11.63; 1.47 8.20 13.48; 2.95 9.69 14.16; 1.47 12.37 6.00; 2.95 13.75 6.72; 1.47 10.99 8.37; 2.95 12.37 9.25; 1.47 12.38 10.90; 2.95 0.00 11.73; 1.47 10.95 13.26; 2.95 12.27 13.90; 1.47 1.36 6.00; 2.95 2.74 6.72; 1.47 13.75 8.37; 2.95 1.37 9.27; 1.47 1.38 10.96; 2.95 2.75 11.78; 1.47 13.70 13.42; 2.95 1.38 14.04; 1.47 4.11 6.00; 2.95 5.49 6.72; 1.47 2.74 8.37; 2.95 4.11 9.25; 1.47 4.11 10.92; 2.95 5.50 11.62; 1.47 2.72 13.53; 2.95 4.27 14.10; 1.47 6.86 6.00; 2.95 8.24 6.72; 1.47 5.49 8.37; 2.95 6.87 9.25; 1.47 6.88 10.90; 2.95 8.27 11.73; 1.47 5.52 13.26; 2.95 6.82 13.95"}, "run_times": ["structure search with the learned potential PET-MAD and D3 (130 atoms): 288 s on 16 vCPUs (AMD EPYC).", "r²SCAN+rVV10 relaxation of the stack in our DFT code (130 atoms): 1,139 s on 16 vCPUs (AMD EPYC).", "r²SCAN+rVV10 gating of the stack with frozen ions in our DFT code, 2 runs (130 atoms): 710 to 851 s each on 16 vCPUs (Intel Xeon).", "r²SCAN+rVV10 dielectric response of the bulk crystal in our DFT code (6 atoms): 30 s on 16 vCPUs (Intel Xeon)."]}